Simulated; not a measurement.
{"formula": "Y2Au4InAl3", "space_group": "P-4m2", "property": "optical response and colour of a metal", "method": {"name": "r²SCAN", "program": "dft", "known_error": "In our tests on 21 metals, its reflectance near 633 nm missed the measured one by 4 percentage points in the median, but by 19 to 28 in copper, TiN and AuAl₂, and in an earlier test by 38 in VN."}, "notes": ["The spectrum is that of independent particles, without local fields or spin–orbit coupling. The free electrons' damping isn't calculated, but taken as 0.1 eV. The transitions between bands are smeared by 0.1 eV, and their lifetimes, which would smooth peaks and dips, are left out.", "A reflectance is a flat surface's at normal incidence, and the colour is that of its mirror reflection in daylight. They and ε are means over polarisations. The film is free-standing and has that mean ε, and the sunlight is AM1.5G. The sphere is far smaller than the wavelength, and a value for a range is a mean over photon energy. The dip is the lowest clear local minimum from 390 to 750 nm, and its place is only rough.", "r²SCAN puts the filled d bands of Au too high, so any transitions from them begin too low, in a true metal by some tenths of an eV.", "The lowest plasmon is taken as the first energy at which ε₁ rises through zero with an ε₂ under 2, or under 5 if that zero is sharp. The strongest peak of energy loss can lie far higher. Over 8 eV ε₁ often grazes zero, so the plasmon can be many eV wide, and another zero could have counted. Its energy hasn't been tested against measurement."], "values": {"unscreened_plasma_energy_of_free_electrons_eV": 5.58, "least_unscreened_plasma_energy_over_polarisations_eV": 5.16, "polarisation_of_plasmon_and_onset": "across c", "lowest_plasmon_eV": 11.4, "interband_onset_eV": null, "reflectance_percent": {"450 nm": 46, "550 nm": 43, "633 nm": 56, "650 nm": 59}, "permittivity_at_633_nm": {"ε1": -5.2, "ε2": 10}, "dip_in_reflectance": {"wavelength_nm": 410, "reflectance_percent": 40}, "interband_ε2": {"0.5 eV": 60, "0.75 eV": 32, "1 eV": 19, "1.25 eV": 17, "1.5 eV": 19, "2 eV": 9.7, "3 eV": 10, "5 eV": 6.5}, "plasmonic_quality_−ε1/ε2_at_633_nm": 0.5, "colour_CIELAB": {"L*": 73, "a*": 7, "b*": 1, "C*": 7}, "sunlight_absorbed_by_an_opaque_piece_percent": 38, "daylight_through_a_10_nm_film_percent": 38, "width_of_hyperbolic_range_eV": 0.0, "absorption_of_a_small_sphere_in_water_um2_per_um3": {"400 to 700 nm": 22, "700 to 1350 nm": 5.9}, "mean_interband_ε2_from_800_to_2500_nm": 26}, "structure": {"cell": {"a": 4.333, "c": 10.812}, "sites": [["Y", "2g", 0, 0.5, 0.2411], ["Au", "1a", 0, 0, 0], ["Au", "1b", 0.5, 0.5, 0], ["Au", "2g", 0, 0.5, 0.6491], ["In", "1c", 0.5, 0.5, 0.5], ["Al", "1d", 0, 0, 0.5], ["Al", "2g", 0, 0.5, 0.8745]], "relaxed_in": "r²SCAN", "starting_structure": "a calculated one from the Alexandria database"}, "ground_state": {"method": "r²SCAN", "program": "dft", "energy_above_hull_meV_per_atom": 34, "magnetic_order": "none"}, "notes_on_the_results": {"notes": ["The free electrons' plasma energy is 5.58 eV (5.8 across c and 5.2 along c). The plasmon is given for light polarised across c, where the crystal conducts best. That polarisation's ε₁ first rises through zero at 2.23 eV, but with an ε₂ of 11 that is too damped to count as a plasmon. The lowest zero that is sharp, or has little loss, is the plasmon at 11.40 eV.", "Up to 8 eV, the mean ε₂ of the transitions between bands has a local peak of 13 at 3.4 eV. For light polarised across c, the ε₂ of the transitions between bands is already over 1 at 0.3 eV, the lowest energy that is looked at, so no onset is given. A clear window, in which it stays under 1 just above the plasmon, is looked for only where the plasmon lies under 5 eV.", "Between 0.5 and 5 eV, a small sphere of it in water absorbs with its most prominent peak at 2.10 eV, where its cross-section for each volume is 23 μm² per μm³ and ε is −1.9 + 7.9i for the polarisation that absorbs most. By 5 eV that cross-section has risen further, to 81. The sphere's plasmon needs ε₁ near −3.5 and a small ε₂.", "From 2.44 eV to 2.90 eV, ε₁ is negative for one polarisation and positive for another, and that is the widest of several such stretches. But to count as hyperbolic it has to be larger in size than ε₂ in both, and no such range is 0.05 eV wide. Within that stretch it comes nearest at 2.63 eV, where ε is −1.9 + 13i across c and 1.6 + 11i along c."]}, "run_times": {"this_property": ["r²SCAN single point with independent-particle optics (10 atoms, 294 k-points, 147-point k-mesh for the optics, 132 bands, k·p interpolation between the k-points): 77 s on 4 vCPUs (AMD EPYC)."]}}